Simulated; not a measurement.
{"formula": "Bi12FeO20", "space_group": "I222", "property": "relaxed structure and formation energy", "method": {"name": "r²SCAN+U (U = 2.5 eV on Fe)", "program": "dft", "known_error": "On oxides and halides with a U in our tests, it missed measured formation enthalpies by 0.03 eV per atom and volumes by 1% on average. Its competing phases and elements may have used one too. Put on one zero, their energies agreed within 0.13 meV per atom in nine of ten, but about one magnetic run in fifty ended in another state."}, "notes": ["A learned potential took the relaxation's first steps, and DFT finished it. No distortion of lower symmetry was looked for, except any that an order of spins or orbitals brings, so the crystal may be unstable against one.", "The values with spin–orbit coupling rest on a further run, with no atom moved and the spins started along c. All the others leave it out. In our tests on four compounds of Pb, formation energies lay 0.12 eV per atom below measured enthalpies on average without the coupling, and 0.03 below with it.", "The hull is built from a list of measured and predicted phases of these elements, in the same method. Most of those were relaxed by a learned potential and then loosely by DFT, which in a few left the potential's cell as it was.", "The energies of the metals with a U, and of O₂, F₂ and Cl₂, each have a shift that is fitted to measured formation enthalpies.", "A label such as Bi1 counts that element's sites, in the structure's order.", "The formation energy is relative to rhombohedral Bi, Fe's fitted energy and O₂'s fitted energy.", "Its band edges weren't searched for again with spin–orbit coupling, so its gap with that may be too wide. Its two gaps alone don't show whether spin–orbit coupling has inverted the bands.", "In our tests on oxides, the gap in r²SCAN with a U missed measured ones by 0.5 eV on average, and was about as often too wide as too narrow.", "r²SCAN+U can choose the wrong magnetic order, or give one to a crystal that really has none.", "With a U, an order of the d orbitals can distort a crystal far more than it really does."], "caution": "Some of these results are doubtful; see the notes after them.", "structure": {"cell": {"a": 10.168, "b": 10.181, "c": 10.26}, "sites": [["Bi", "8k", 0.0177, 0.1761, 0.6811], ["Bi", "8k", 0.1752, 0.3183, 0.9825], ["Bi", "8k", 0.1805, 0.4829, 0.322], ["Fe", "2a", 0, 0, 0], ["O", "8k", 0.0112, 0.3688, 0.2558], ["O", "8k", 0.0864, 0.1103, 0.1078], ["O", "8k", 0.136, 0.2518, 0.5123], ["O", "8k", 0.1959, 0.1969, 0.8031], ["O", "8k", 0.2469, 0.4894, 0.8675]], "relaxed_in": "r²SCAN+U (U = 2.5 eV on Fe)", "before_relaxation": {"source": "a guess, made by putting other elements into another crystal's structure, and relaxing or resizing it with learned potentials", "space_group": "I23", "cell": {"a": 10.171}, "sites": [["Bi", "24f", 0.0155, 0.1759, 0.6812], ["Fe", "2a", 0, 0, 0], ["O", "8c", 0.1031, 0.1031, 0.1031], ["O", "8c", 0.3036, 0.3036, 0.3036], ["O", "24f", 0.0097, 0.3687, 0.2512]]}}, "values": {"formation_energy_eV_per_atom": -1.366, "energy_above_hull_meV_per_atom": 18, "band_gap_eV": 0.82, "gap_is_direct": true, "least_direct_gap_eV": 0.82, "density_g_per_cm3": 9.02, "volume_Å3_per_atom": 16.09, "magnetic_order": "ferromagnetic", "kind_of_order_is_decided_in_this_method": false, "net_moment_μB_per_formula_unit": 4.0, "formation_energy_with_spin_orbit_eV_per_atom": -1.21, "band_gap_with_spin_orbit_eV": 0.82, "dimensions_of_bonding": 3, "is_polar": false, "nearest_neighbours_Å": {"Fe–O": 1.8, "Bi–O": 2.07}, "neighbours": {"Bi1": "5 O at 2.09 to 2.64 Å [1 more O at 3.10 Å]", "Bi2 and Bi3": "5 O (3 at 2.07 to 2.23 and 2 at 2.56 to 2.80 Å) [1 more O at 3.09 to 3.14 Å]", "Fe": "4 O at 1.80 Å [FeO₄ tetrahedron, angles 103 to 122°]", "O1 and O5": "3 Bi (2 at 2.08 to 2.23 and 1 at 2.56 to 2.59 Å, the nearest two 120 to 121° apart)", "O2": "1 Fe at 1.80 Å and 3 Bi (1 at 2.50, 1 at 2.64 and 1 at 2.80 Å)", "O3": "3 Bi (1 at 2.07, 1 at 2.25 and 1 at 2.64 Å, the nearest two 119° apart)", "O4": "3 Bi (1 at 2.21 and 2 at 2.23 Å)"}, "shortest_distances_of_other_pairs_Å": {"Bi–Bi": 3.58, "Bi–Fe": 3.7}, "lowest_mixture_of_other_formulas": [{"formula": "Bi2O3", "space_group": "P2_1/c", "share_of_atoms": 0.758, "formation_energy_eV_per_atom": -1.373, "structure_is_from": "the Materials Project"}, {"formula": "Bi4O7", "space_group": "P-1", "share_of_atoms": 0.167, "formation_energy_eV_per_atom": -1.291, "structure_is_from": "the Materials Project"}, {"formula": "Fe2O3", "space_group": "R-3c", "share_of_atoms": 0.076, "formation_energy_eV_per_atom": -1.703, "structure_is_from": "the Materials Project"}], "energy_above_that_mixture_meV_per_atom": 18}, "notes_on_the_results": {"notes": ["The crystal's relaxation began in space group I23 with 33 atoms in the primitive cell, and didn't keep that symmetry.", "No other structure of this formula was found to lie lower.", "The magnetic order is undecided, since the lowest states are too close to rank with confidence. The spins lie 8.8 Å or more apart and hardly couple, so they would be paramagnetic at all but the lowest temperatures.", "The gap depends on the order: in r²SCAN+U and on the same k-points, another state, with opposed spins and no net moment, has a gap that is 0.06 eV wider.", "The starting structure's symmetry leaves electrons in a partly filled degenerate level, so strains that split it were tried too, and led to this state.", "Occupations of the d shells' natural orbitals, out of 1 for each spin, with U = 2.5 eV on Fe: Fe, majority 0.99 × 4, 0.71 and minority 0.34, 0.27 × 2, 0.20, 0.17.", "The electrons with a U may settle in several states, and this is the lowest that a search found in this cell. The orbitals with a U have less symmetry than the starting structure, and the atoms were free to follow.", "The band gap is direct, at a point near k = (0.32, 0, 0). Both edges of the gap belong to the majority spin. The valence bands are as high at a point near k = (0.5, 0, 0), to within 0.01 eV. The conduction bands are as low at Γ, to within 0.01 eV. Here k is in the reciprocal axes of the conventional cell."]}, "run_times": {"relaxation_and_ground_state": ["The learned potential PET-OMat, first guess at the structure, which DFT may not use (33 atoms): 13 s on 4 vCPUs (AMD EPYC).", "r²SCAN+U single point, 8 runs (33 atoms): from 24 s (32 k-points, light settings) to 46 s (3×3×3 k-mesh, spin-polarised) on 4 vCPUs (AMD EPYC), summing to 4.5 min.", "r²SCAN+U single point, 28 runs (spin-polarised): from 14 s (33 atoms, 4×4×4 k-mesh, light settings) to 3.0 min (66 atoms, 64 k-points) on 16 vCPUs, summing to 21 min.", "r²SCAN+U search for the lowest filling of the orbitals, 3 runs (33 atoms, spin-polarised, light settings): from 21 s (2×2×2 k-mesh) to 33 s (4 k-points) on 4 vCPUs (AMD EPYC), summing to 84 s.", "r²SCAN+U relaxation, 13 runs: from 19 s (33 atoms, 3×3×3 k-mesh, 5 steps) to 3.4 min (66 atoms, 3×3×3 k-mesh, spin-polarised, 11 steps) on 16 vCPUs (AMD EPYC), summing to 17 min.", "r²SCAN+U single point (66 atoms, 3×3×3 k-mesh, spin-polarised, light settings): 51 s on 16 vCPUs (AMD EPYC).", "r²SCAN+U single point with band energies, 2 runs (33 atoms, 128 k-points, spin-polarised): 1.7 min (bands at 24 k-points) and 2.0 min (bands at 52 k-points) on 16 vCPUs (AMD EPYC).", "r²SCAN+U+SOC single point with band energies (33 atoms, 3×3×3 k-mesh, bands at 14 k-points): 8.4 min on 16 vCPUs (AMD EPYC).", "Together these used 14 vCPU-hours."]}}